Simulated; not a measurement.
{"formula": "La3SbO7", "space_group": "Cmcm", "property": "quasiparticle band gap", "method": {"name": "G₀W₀ from r²SCAN, without phonons or spin–orbit coupling, but for the values that name the coupling", "program": "dft", "known_error": "In our tests on 25 oxides such as SnO₂, CaO and LaAlO₃, G₀W₀ from r²SCAN missed 12 measured band gaps by 0.4 eV on average, either way, and lay 0.3 above 13 edges of absorption."}, "notes": ["r²SCAN puts the empty f levels of La among the d levels and mixes the two, which GW on fixed orbitals can't undo. Where those states form the conduction bottom, the gap can come out too wide. In our tests on eleven such crystals, a start from HSE06 gave from 0.7 eV less to 0.5 more than one from r²SCAN, and 0.2 less in the median, where in other wide gaps it gives 0.2 to 0.5 more.", "For the gap with spin–orbit coupling, each band edge is moved as the coupling moves it in r²SCAN.", "Excitons absorb light below this gap: by some tens of meV in a covalent semiconductor, by up to several tenths of an eV in an oxide, and by 1 to 4 eV where molecular ions or separate groups, such as NO₂⁻ or VO₄³⁻, hold them.", "The DFT code gives the quasiparticle levels, and our own scripts extrapolate them in plane waves and k-points and interpolate them onto a denser mesh of k-points.", "Coordinates of k are in the reciprocal axes of the conventional cell."], "caution": "The crystal's structure or ground state is in some doubt; see the notes after the results.", "structure": {"cell": {"a": 11.18, "b": 7.619, "c": 7.765}, "sites": [["La", "4a", 0, 0, 0], ["La", "8g", 0.2275, 0.2969, 0.25], ["Sb", "4b", 0, 0.5, 0], ["O", "4c", 0, 0.4241, 0.25], ["O", "8g", 0.1305, 0.0237, 0.25], ["O", "16h", 0.1243, 0.3167, 0.5346]], "relaxed_in": "r²SCAN", "starting_structure": "a calculated one from the Materials Project"}, "values": {"band_gap_eV": 5.13, "gap_type": "indirect", "valence_top_at": "zone-boundary point k = (1, 0, 0)", "conduction_bottom_at": "Γ", "least_direct_gap_eV": 5.5, "least_direct_gap_at": "Γ", "numerical_error_eV": 0.07, "quasiparticle_weight_at_valence_top": 0.77, "quasiparticle_weight_at_conduction_bottom": 0.82, "gap_between_the_same_states_in_r²SCAN_eV": 3.65, "gap_between_the_same_states_with_bare_exchange_eV": 12.9, "band_gap_with_spin_orbit_eV": 5.13, "least_direct_gap_with_spin_orbit_eV": 5.49}, "ground_state": {"method": "r²SCAN", "program": "dft", "energy_above_hull_meV_per_atom": 0, "band_gap_eV": 3.65, "band_gap_with_spin_orbit_eV": 3.65, "magnetic_order": "none"}, "notes_on_the_results": {"notes": ["On 27 k-points, with the screening and the empty bands cut off at 100 eV, G₀W₀'s gap is an unconverged 4.92 eV. Extrapolating the mesh, from 8 and 27 points, changes that by −0.01 eV. Extrapolating the basis, by runs with harder PAW files and cutoffs of up to 260 eV on a coarser mesh, and by a remainder that is fitted to higher cutoffs in small cells, changes it by +0.22 eV. The numerical error is about ±0.07 eV, mostly from the basis.", "Spin–orbit coupling changes r²SCAN's gap by under 0.02 eV.", "The remaining notes are on the crystal's structure and ground state.", "Learned potentials relaxed some other structures of this formula and put them higher, and DFT didn't calculate them, so one may still be lower."]}, "run_times": {"this_property": ["G₀W₀@r²SCAN quasiparticle energies with their ground state, 4 runs (22 atoms): from 18 s (2 k-points, 841 bands, 100 eV screening cutoff) to 91 s (2 k-points, 1,687 bands, 165 eV screening cutoff) on 4 vCPUs (AMD EPYC), summing to 3.8 min.", "G₀W₀@r²SCAN quasiparticle energies with their ground state, 2 runs (22 atoms): 50 s (3×3×3 k-mesh, 841 bands, 100 eV screening cutoff) and 98 s (2 k-points, 3,244 bands, 260 eV screening cutoff) on 16 vCPUs (AMD EPYC).", "r²SCAN single point with band energies, 2 runs (22 atoms, 36 k-points): 11 s (bands at 1 k-point) and 15 s (bands at 7 k-points) on 4 vCPUs (AMD EPYC).", "r²SCAN+SOC single point with band energies (22 atoms, 36 k-points, with a search for the band edges over many further k-points): 32 s on 16 vCPUs (AMD EPYC).", "Together these used 65 vCPU-minutes."]}}